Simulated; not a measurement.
{"formula": "ZnS", "space_group": "R3m", "property": "point defect", "of": {"defect": "Cl on S's site", "site": ["S", "3a", 0, 0, 0.5834]}, "method": {"name": "r²SCAN supercell at one k-point, searched from several starting structures in PBEsol, corrected for its size, and set against HSE06's band edges", "program": "VASP 6.6.1, with our DFT code for the band edges and the permittivity, and pydefect 0.10.1 for the correction", "known_error": "Twenty donors' levels were 0.15 eV from measured ones on average, but the seven deeper than 0.1 eV were 0.4 off and the worst 1.4; formation energies were 0.5 eV off for Schottky and Frenkel pairs, nearly all in halides, and a like calculation of neutral oxygen vacancies was 0.8 eV off."}, "notes": ["The remaining notes are on the crystal's structure and ground state.", "The gap in r²SCAN is typically 20 to 30% too narrow, by our tests."], "caution": "Some of these results are doubtful; see the notes after them.", "values": {"host_band_gap_eV": 3.42, "stable_charges": [1, -1], "transition_levels": [{"charges": "+1/-1", "above_valence_band_eV": 3.28, "below_conduction_band_eV": 0.15}], "formation_energy_with_fermi_level_at_valence_band_top_eV": {"+1": -1.39, "-1": 5.16}, "formation_energy_with_fermi_level_in_mid_gap_eV": 0.32, "growth_for_these_energies": {"favours_the_defect": "most", "chemical_potentials_from_elements_at_0_K_eV": {"Cl": -2.07, "S": -1.96}, "in_equilibrium_with": ["elemental Zn", "solid ZnCl₂ from the Materials Project"]}}, "structure": {"cell": {"a": 3.807, "c": 46.802}, "sites": [["Zn", "3a", 0, 0, 0], ["Zn", "3a", 0, 0, 0.1334], ["Zn", "3a", 0, 0, 0.2667], ["Zn", "3a", 0, 0, 0.4001], ["Zn", "3a", 0, 0, 0.5335], ["S", "3a", 0, 0, 0.0499], ["S", "3a", 0, 0, 0.1833], ["S", "3a", 0, 0, 0.3166], ["S", "3a", 0, 0, 0.45], ["S", "3a", 0, 0, 0.5834]], "relaxed_in": "r²SCAN", "starting_structure": "a measured one from the Crystallography Open Database"}, "ground_state": {"method": "r²SCAN", "program": "our DFT code", "energy_above_hull_meV_per_atom": 0, "magnetic_order": "none"}, "notes_on_the_results": {"notes": ["Charges from +1 to −1 were calculated, in a supercell of 70 atoms whose images lie 10.1 Å apart. There, at one k-point, VASP relaxed twelve defect structures with PBEsol, and then, with r²SCAN, the best at each charge that the defect held. A relaxation stops, often at its first step in the second functional, once it is predicted to gain under 4 meV more in the first or 8 meV in the second, and that gain is counted. One that runs out of steps may have up to 50 meV left. The size correction (after Kumagai and Oba) uses a static permittivity of 8.3 to 8.7 by axis. Of three sites it is on the one that is lowest at a charge of +1, by 0.00 and 0.02 eV in PBEsol. Its other charges were started only there, and on another site its levels may differ. Of the five sites that S has, only three were calculated.", "Aligned by the mean electrostatic potential, HSE06's valence-band top lies 0.46 eV below r²SCAN's, and its conduction-band bottom 0.20 eV above r²SCAN's, whose gap is 2.77 eV with the supercell's settings. Unless it is said below, a deep level stays put while those edges move, so its depth changes by that edge's shift.", "The level (+1/−1) takes more than one electron at once (negative U), and there the charge 0 lies 0.11 eV higher by a hydrogen-like estimate.", "At a charge of +1, it has 4 Zn at 2.55 to 2.59 Å, where S had 4 Zn at 2.33 Å. At a charge of −1, it has 3 Zn at 2.31 to 2.62 Å, where S had 4 Zn at 2.33 Å, and lies 0.9 Å off the site, and one Zn atom has moved 1.1 Å off its site.", "Cl₂ is taken as no richer than at 1000 K and 1 bar, and all else is at 0 K. With the Fermi level less than 1.39 eV above the valence-band top its energy is below zero, so it would form until it had pushed the Fermi level back.", "Only the nearest neighbours are listed, so longer bonds may be left out. HSE06 often makes so wide a gap too narrow, by a few tenths of an eV or, in the widest, by over 2 eV, so levels may lie further from one edge or both than is given, and one just inside the true gap may be missed. The edges' error also passes into the formation energies of charged states, and of those with a shallow or localised carrier.", "Another form of this crystal is 2 meV per atom lower, so this one may be unstable to a distortion that this supercell can't hold."]}, "run_times": {"this_property": ["Our DFT code, r²SCAN single point (10 atoms, 64 k-points): 6 s on 4 vCPUs (Intel Xeon).", "Our DFT code, HSE06 single point (10 atoms, 64 k-points): 31 s on 16 vCPUs (Intel Xeon).", "Our DFT code, r²SCAN single point with band energies (10 atoms, 121 k-points, bands at 4 k-points): 17 s on 4 vCPUs (Intel Xeon).", "Our DFT code, r²SCAN DFPT Γ-point phonons, permittivity and Born charges with their ground state (10 atoms, 100 k-points, 240-point k-mesh for the field's response in a reduced basis): 8.2 min on 16 vCPUs (Intel Xeon).", "pydefect, finite-size charge corrections, 17 runs: 2 to 5 s each on 4 vCPUs (AMD EPYC), summing to 43 s.", "Its runs, timed or not, include those on the perfect crystal, and any on an element, but not those behind its hull of competing phases."]}}